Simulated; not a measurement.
{"formula": "RhSeCl", "space_group": "P3m1", "property": "refractive index and optical absorption", "method": {"name": "r²SCAN+rVV10 by independent particles, moved to HSE06's gap, without excitons, local fields, phonons or spin–orbit coupling", "program": "dft", "known_error": "In our tests on 54 crystals with direct gaps over 1.2 eV, it missed the refractive index measured below the gap by 3% on average, while Abbe numbers were about a quarter too high, and absorption near the edge was often only half the measured."}, "notes": ["Local fields would lower the index and the absorption most for light polarised perpendicular to its layers. In our tests on four layered semiconductors, that index less the one within the layers was 0.2 to 0.6 too high, so a large birefringence may be half the real one, and a small one many times too small or of the wrong sign.", "The onsets share the error of HSE06's gap. In our tests on 13 compounds of Ru, Rh or Os without moments, to which it gave under 2.3 eV, HSE06's gap was always wider than the measured one, by 0.35 eV on average.", "Coordinates of k are in the reciprocal axes of the conventional cell.", "The remaining notes are on the crystal's structure and ground state.", "In our tests on compounds of Rh, Ir, Pd, Pt or Au with oxygen or a halogen, the gap in r²SCAN+rVV10 was typically 30 to 50% narrower than HSE06's, which may itself be too wide."], "caution": "Some of these results are doubtful; see the notes after them.", "structure": {"cell": {"a": 3.501, "c": 5.836}, "sites": [["Rh", "1a", 0, 0, 0], ["Se", "1b", "1/3", "2/3", 0.2215], ["Cl", "1c", "2/3", "1/3", 0.7417]], "relaxed_in": "r²SCAN+rVV10", "starting_structure": "a calculated one from the Alexandria database"}, "values": {"refractive_index_at_long_wavelengths": 2.93, "electronic_permittivity": 8.61, "refractive_index_at_589_nm": 3.37, "refractive_index_at_589_nm_by_polarisation": {"across c": 3.56, "along c": 2.95}, "birefringence_at_long_wavelengths": 0.494, "birefringence_at_589_nm": 0.612, "abbe_number": null, "onset_of_direct_absorption_at_1_per_μm_eV": 2.5, "onset_above_band_gap_eV": 0.26, "onset_of_direct_absorption_at_10_per_μm_eV": 2.64, "direct_absorption_at_589_nm_per_μm": 0, "efficiency_of_an_ideal_solar_cell_0.5_μm_thick_by_direct_absorption_percent": 10.8}, "ground_state": {"method": "r²SCAN+rVV10", "program": "dft", "energy_above_hull_meV_per_atom": 0, "magnetic_order": "none"}, "notes_on_the_results": {"notes": ["Every transition is moved up by 0.86 eV, which makes the least direct gap 2.50 eV, as in HSE06. The band gap in HSE06 is 2.24 eV, and without phonons nothing is absorbed between the two.", "The transition across r²SCAN+rVV10's least direct gap, at a point near k = (0.01, 0.25, 0.34), is weak: its Kane energy 2|p|²/m is 0.47 eV, as a mean over polarisations (0.19 across c and 1.0 along c). The first transition at that point whose mean Kane energy is 1 eV or more lies 1.02 eV higher.", "The polarisations' onsets lie close together: their spread, from where one reaches 1 per μm to where all do, is 0.02 eV.", "Up to 10 eV, the mean ε₂, smoothed by 0.1 eV, has peaks of 16 at 3.6 eV, 8.3 at 5.3 eV, 7.8 at 6.1 eV and 4.0 at 8.2 eV.", "The mean index rises by 0.7580 from 656 to 486 nm, for an Abbe number of 3.1, which doesn't count, since the crystal absorbs at or near those wavelengths.", "Sunlight (AM1.5G) offers 9.9 mA/cm² above the band gap of 2.24 eV, of which a film 500 nm thick on a mirror, with no reflection at its front, absorbs 6.1 by direct transitions. With only the radiative loss of a perfect absorber with that gap, a film's efficiency would be 10.8%.", "Spin–orbit coupling, which is left out, narrows the band gap by 0.09 eV, and may move the onsets by as much.", "The remaining notes are on the crystal's structure and ground state.", "The crystal's relaxation began in space group Cm with 3 atoms in the primitive cell, and ended within 0.03 Å of the higher symmetry of space group P3m1."]}, "run_times": {"this_property": ["HSE06 single point with band energies (3 atoms, 288 k-points, bands at 6 k-points): 9 s on 16 vCPUs (AMD EPYC).", "r²SCAN+rVV10 single point with independent-particle optics (3 atoms, 320 k-points, 38 bands, k·p interpolation between the k-points): 14 s on 4 vCPUs (Intel Xeon).", "r²SCAN+rVV10 single point with independent-particle optics (3 atoms, 320 k-points, 1 k-point for the optics, 11 empty bands): 9 s on 4 vCPUs (Intel Xeon).", "Together these used 3.9 vCPU-minutes."]}}